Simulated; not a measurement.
{"formula": "CuP4", "space_group": "P2_1/c", "property": "band gap", "method": {"name": "HSE06, without phonons or spin–orbit coupling", "program": "dft", "known_error": "In our tests HSE06 closed several narrow gaps, of up to 0.3 eV, and an optical one of 0.75 eV. A zero can also be false where the real crystal has a lower symmetry."}, "structure": {"cell": {"a": 4.9, "b": 4.916, "c": 7.048, "beta": 98.14}, "sites": [["Cu", "2a", 0, 0, 0], ["P", "4e", 0.2249, 0.1973, 0.7542], ["P", "4e", 0.3921, 0.6323, 0.0922]], "relaxed_in": "r²SCAN", "starting_structure": "a calculated one from the Alexandria database"}, "values": {"band_gap_eV": 0.0}, "ground_state": {"method": "r²SCAN", "program": "dft", "energy_above_hull_meV_per_atom": 91, "band_gap_eV": 0.0, "magnetic_order": "none"}, "run_times": {"this_property": ["HSE06 single point with band energies (10 atoms, 90 k-points, bands at 10 k-points): 25 s on 16 vCPUs (AMD EPYC)."]}}